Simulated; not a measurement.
{"material": "amorphous Zr₅₄Ti₂₆Al₂₀ oxide", "family": "amorphous high-κ oxides", "design": {"base": "Zr", "second": "Al", "second_percent": 20, "third": "Ti", "third_percent": 26, "fourth": null, "fourth_percent": 0, "nitrogen": 0}, "nominal_atomic_percent": {"Al": 6.9, "O": 65.52, "Ti": 8.97, "Zr": 18.62}, "method": "One cell of this glass, which learned potentials quenched from the melt and DFT then relaxed. One cell's values scatter about the glass's. Springs kept the hot anions from pairing. So fast a quench leaves more disorder than a real glass has, and the composition may really crystallise or unmix. VASP then calculated the cells in r²SCAN+rVV10 at one k-point, without spin. A cell counts as relaxed if no force is over 0.15 eV/Å. A learned potential proposes how the ions follow a strain or a field, and directions in which it slides are pinned. That can leave one cell's modulus a fifth too high. The moduli are Voigt's averages, an upper bound. Neighbours are counted within 1.32 times the cation's usual distance to its three nearest anions, and their means are over the cations. The mean bond length averages each kind of bond's median. The formation energy is from the elements' crystals and molecules, whose runs had their own cutoff and k-meshes, with no correction. The electrons' responses are plain r²SCAN's. The spectrum is of independent electrons on a finer mesh, with the empty bands raised by HSE06's shift. Tauc's line is fitted where α is 30,000 to 200,000 per cm, and no gap is given where it ends well below the cells' lowest transitions. The index is at 633 nm, from ε∞ in a finite field, with that spectrum's dispersion.", "check_against_measurements": {"summary": "Against measurements on dense films and bulk glasses of oxides and oxynitrides, this method's mean error, and its root-mean-square error in a change, were: density 1% low and 5% (45 cases); Young's modulus 18% low and 21% (29 cases); index 1% high and 3% (34 cases); dielectric constant κ 3% low and 37% (76 cases); Tauc gap 13% low and 23% (31 cases, and 1 with no value). Over amorphous materials of all sorts, they were 1% high and 2% for 50 bond lengths, and 1% high and 13% for 53 coordination numbers. No formation energy or thermal conductivity was compared.", "properties": {"density": {"bar": "met", "least_change_taken_as_resolved": "12%"}, "Young's modulus": {"bar": "missed, with an error in a change of 21% (23% among films), against a bar of 11% and 64% for predicting no change", "least_change_taken_as_resolved": "26%"}, "refractive index": {"bar": "missed, with an error in a change of 4.1% among films, against a bar of 3.5% and 19% for predicting no change", "least_change_taken_as_resolved": "7%"}, "dielectric constant κ": {"bar": "missed, with an error in a change of 37% (45% among films), against a bar of 15% and 90% for predicting no change", "least_change_taken_as_resolved": "57%"}, "Tauc gap": {"bar": "missed, with an error in a change of 23%, against a bar of 9% and 39% for predicting no change", "least_change_taken_as_resolved": "26%"}, "mean bond length": {"bar": "missed, with an error in a change of 2.7% among films, against a bar of 2% and 22% for predicting no change", "least_change_taken_as_resolved": "4%"}, "mean coordination number": {"bar": "missed, with an error in a change of 13% (15% among films), against a bar of 10% and 69% for predicting no change", "least_change_taken_as_resolved": "17%"}}}, "known_limit": "In the comparison with measurements, five of nine films with much La or Zr had a calculated κ of 1.6 to 1.8 times the measured one, though two of LaLuO₃ had a third too little. So a rise in κ that comes from adding either may not be real.", "atoms_in_the_cell": {"Al": 6, "O": 65, "Ti": 9, "Zr": 19}, "density_g_per_cm3": 4.898, "youngs_modulus_gpa": 137.024, "mean_coordination": 6.324, "mean_bond_length_angstrom": 2.064, "formation_energy_ev_per_atom": -3.504, "static_dielectric_constant": 22.911, "refractive_index": 2.209, "tauc_gap_ev": 4.424, "bulk_modulus_gpa": 124.499, "shear_modulus_gpa": 52.038, "electronic_dielectric_constant": 4.686, "hse06_gap_between_levels_at_gamma_ev": 4.389, "failures": [], "structure_from_the_learned_potential": {"cubic_cell_side_angstrom": 10.442, "positions_angstrom": {"Al": [[2.344, 1.836, 9.652], [1.029, 0.865, 6.021], [7.069, 7.243, 3.726], [9.501, 1.574, 3.626], [7.816, 2.332, 7.376], [5.97, 10.052, 7.421]], "O": [[9.813, 1.37, 5.509], [5.431, 0.951, 0.956], [7.462, 1.322, 9.991], [9.27, 2.024, 8.304], [3.262, 6.542, 3.341], [4.752, 5.871, 0.851], [7.811, 5.63, 7.4], [0.129, 9.654, 6.259], [3.956, 2.075, 8.836], [9.658, 4.688, 9.458], [0.5, 9.896, 1.132], [1.986, 5.092, 0.84], [1.914, 1.132, 7.646], [7.274, 0.781, 6.815], [4.333, 4.563, 7.919], [1.808, 2.492, 5.596], [5.663, 8.357, 3.54], [2.084, 4.275, 3.316], [4.922, 3.394, 5.708], [7.708, 4.86, 1.131], [5.349, 0.271, 9.014], [1.028, 8.118, 3.688], [4.339, 0.547, 6.649], [0.056, 5.713, 4.251], [5.684, 6.487, 8.203], [0.107, 7.442, 1.264], [2.646, 4.908, 5.804], [1.982, 1.504, 2.692], [6.283, 9.264, 5.826], [2.647, 0.019, 9.986], [10.156, 3.25, 3.741], [5.822, 5.938, 3.08], [9.673, 1.883, 1.761], [7.719, 7.068, 9.974], [5.306, 3.581, 0.235], [2.935, 6.528, 9.138], [10.094, 10.308, 3.52], [3.729, 9.826, 2.751], [2.124, 3.628, 8.625], [2.543, 7.977, 1.362], [2.918, 2.702, 0.727], [8.714, 8.011, 7.023], [8.284, 8.57, 4.159], [0.668, 7.169, 6.484], [8.324, 6.937, 2.337], [3.293, 8.013, 5.616], [7.911, 5.969, 4.69], [2.149, 10.241, 4.952], [5.508, 8.628, 0.585], [8.211, 9.763, 0.94], [0.647, 2.198, 10.156], [7.814, 1.027, 4.054], [10.244, 4.9, 1.756], [1.967, 8.848, 8.075], [0.061, 7.297, 9.213], [7.258, 3.524, 3.096], [4.795, 3.45, 2.974], [7.468, 3.435, 6.009], [5.199, 5.926, 5.807], [4.98, 1.085, 4.061], [4.503, 8.753, 7.82], [6.498, 3.124, 8.278], [7.079, 9.169, 8.641], [10.345, 4.402, 6.521], [10.19, 9.866, 9.123]], "Ti": [[1.117, 4.126, 4.962], [6.502, 9.909, 10.388], [5.755, 2.094, 9.662], [10.356, 8.558, 7.861], [6.025, 4.599, 1.668], [1.524, 8.426, 5.44], [6.076, 4.756, 7.039], [7.282, 7.332, 8.319], [3.372, 10.221, 8.21]], "Zr": [[8.772, 4.836, 3.135], [6.417, 2.456, 4.518], [9.328, 6.141, 6.097], [9.295, 8.801, 2.32], [3.52, 4.773, 10.006], [4.09, 1.574, 2.221], [4.534, 7.613, 1.997], [1.441, 6.258, 2.466], [1.455, 8.594, 10.206], [4.126, 4.988, 4.295], [3.834, 6.858, 7.398], [1.026, 3.122, 1.707], [4.559, 9.663, 4.823], [0.142, 3.506, 8.351], [9.268, 6.132, 0.27], [8.486, 10.089, 5.488], [1.713, 9.952, 2.797], [9.409, 0.908, 10.364], [3.391, 2.842, 6.992]]}}, "structure_relaxed_by_dft": {"cubic_cell_side_angstrom": 10.45, "positions_angstrom": {"Al": [[2.35, 1.825, 9.638], [1.013, 0.886, 6.061], [7.076, 7.24, 3.719], [9.504, 1.588, 3.641], [7.83, 2.333, 7.371], [5.963, 10.06, 7.426]], "O": [[9.809, 1.382, 5.525], [5.44, 0.932, 0.949], [7.476, 1.322, 9.989], [9.281, 2.034, 8.308], [3.268, 6.555, 3.348], [4.762, 5.852, 0.856], [7.812, 5.65, 7.387], [0.118, 9.682, 6.291], [3.975, 2.111, 8.85], [9.642, 4.69, 9.457], [0.498, 9.908, 1.153], [2.016, 5.079, 0.855], [1.92, 1.139, 7.682], [7.28, 0.777, 6.831], [4.34, 4.578, 7.914], [1.785, 2.515, 5.646], [5.664, 8.357, 3.531], [2.091, 4.28, 3.337], [4.919, 3.378, 5.703], [7.727, 4.862, 1.143], [5.365, 0.282, 9.017], [1.044, 8.14, 3.69], [4.337, 0.527, 6.665], [0.065, 5.731, 4.255], [5.682, 6.489, 8.194], [0.104, 7.456, 1.258], [2.653, 4.926, 5.817], [1.995, 1.531, 2.714], [6.284, 9.271, 5.832], [2.649, 0.01, 9.981], [10.156, 3.265, 3.762], [5.828, 5.939, 3.076], [9.694, 1.894, 1.78], [7.724, 7.071, 9.967], [5.335, 3.572, 0.241], [2.949, 6.513, 9.136], [10.091, 10.327, 3.539], [3.707, 9.836, 2.745], [2.126, 3.63, 8.637], [2.556, 7.946, 1.336], [2.929, 2.683, 0.716], [8.722, 8.031, 7.027], [8.291, 8.569, 4.167], [0.663, 7.2, 6.482], [8.33, 6.95, 2.331], [3.292, 8.033, 5.621], [7.916, 5.962, 4.678], [2.129, 10.273, 4.977], [5.503, 8.631, 0.573], [8.212, 9.769, 0.944], [0.656, 2.2, 10.163], [7.82, 1.027, 4.062], [10.268, 4.905, 1.751], [1.954, 8.843, 8.077], [0.067, 7.294, 9.219], [7.261, 3.52, 3.088], [4.791, 3.445, 2.973], [7.483, 3.432, 6.006], [5.215, 5.907, 5.792], [4.995, 1.072, 4.058], [4.502, 8.754, 7.834], [6.505, 3.125, 8.27], [7.066, 9.174, 8.643], [10.355, 4.443, 6.536], [10.182, 9.876, 9.149]], "Ti": [[1.117, 4.155, 4.978], [6.512, 9.911, 10.399], [5.775, 2.088, 9.66], [10.36, 8.572, 7.885], [6.039, 4.584, 1.67], [1.522, 8.45, 5.446], [6.089, 4.764, 7.043], [7.276, 7.345, 8.316], [3.366, 10.188, 8.211]], "Zr": [[8.782, 4.829, 3.131], [6.423, 2.45, 4.519], [9.335, 6.167, 6.084], [9.296, 8.81, 2.326], [3.538, 4.75, 10.01], [4.096, 1.561, 2.214], [4.535, 7.601, 1.981], [1.447, 6.271, 2.455], [1.444, 8.593, 10.229], [4.127, 4.987, 4.276], [3.825, 6.831, 7.39], [1.046, 3.135, 1.707], [4.571, 9.66, 4.811], [0.146, 3.516, 8.353], [9.267, 6.133, 0.268], [8.496, 10.091, 5.503], [1.69, 9.999, 2.827], [9.426, 0.921, 10.387], [3.397, 2.848, 6.999]]}}, "run_times": ["melt and quench on the learned potential PET-MAD-S 1.6 (with VASP's single points, to correct its pressure), 6 runs (96 to 104 atoms): 6,391 to 9,995 s each on 4 vCPUs (AMD EPYC).", "r²SCAN+rVV10 relaxation in VASP, 6 runs (96 to 104 atoms): 311 to 1,532 s each on 16 vCPUs (AMD EPYC, Intel Xeon).", "r²SCAN response to a field in VASP, 4 runs (96 to 104 atoms): 1,433 to 2,203 s each on 16 vCPUs (AMD EPYC, Intel Xeon).", "r²SCAN+rVV10 force constants in VASP, 4 runs (96 to 104 atoms): 707 to 1,007 s each on 16 vCPUs (AMD EPYC).", "r²SCAN+rVV10 elastic constants in VASP, 6 runs (96 to 104 atoms): 823 to 1,459 s each on 16 vCPUs (AMD EPYC).", "HSE06 levels in VASP, 4 runs (96 to 104 atoms): 268 to 419 s each on 16 vCPUs (AMD EPYC).", "r²SCAN optical spectrum in VASP, 4 runs (96 to 104 atoms): 644 to 2,289 s each on 16 vCPUs (AMD EPYC)."]}